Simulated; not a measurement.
{"material": "amorphous Sc₂O₃ on Si", "family": "amorphous insulators on silicon, germanium and other cubic channels", "design": {"channel": "Si", "host": "Sc", "guest": null, "share": 0.2, "nitrogen": 0}, "what": "one periodic stack of amorphous Sc₂O₃ and Si(001), with two interfaces", "formula": "Sc46O85Si88", "method": "A stack is periodic, with two abrupt interfaces on Si(001), and has no native oxide, interlayer, hydrogen or fixed charge. The insulator has just enough extra anions to take the electrons of the faces' cut bonds. The insulator was melted and quenched between the faces by the learned potential PET-MAD, with every mass set to 25 u, under restraints that keep the channel whole, its back bonds free of anions, the anions apart and the film unpolarised. Then r²SCAN relaxed it for up to about eight steps at one k-point, with the channel's inner planes held, and lined up the two sides by the potentials at their atoms. The insulator's edges are medians over 6 cells of the glass alone, which PET-MAD quenched and r²SCAN relaxed. They are from PBE0 with 1/ε∞ of exact exchange, in one snapshot of PET-MAD's zero-point and 300 K vibrations. The channel's edges are HSE06's at r²SCAN's lattice, with the valence edge raised as spin–orbit coupling raises r²SCAN's. The code is our DFT code, but for the channel's lattice and spin–orbit shift and the glass's ε∞, which are VASP's.", "check_against_measurements": {"summary": "This method failed its check, against internal photoemission from one group on 12 channels and photoemission from seven groups on silicon. Between channels, a change in the insulator's conduction edge over the channel's valence edge was 0.68 eV off (root mean square), where 0.5 was allowed and predicting no change gives 0.70. A change of insulator was 0.69 eV off for electrons, against 0.64, and 0.87 for holes, against 0.92. Without silica, both were about twice as far off as predicting no change. Against internal photoemission, the conduction edges of insulators other than silica lay 0.5 eV too low on silicon, on average, and 0.5 eV too high on germanium. Barriers for holes were 0.7 eV too high on average, and Al₂O₃'s and HfO₂'s on silicon 0.9 to 2.3 eV too high. Nine of the alloy channels weren't compared, SiGe among them. The channel's gap, which the barrier for electrons subtracts, is unchecked, as are the density, the permittivity and the bonds.", "properties": {}}, "caveats": ["The potential feels no long-range field, and it sets where the ions near the interface end up, and so the interface's dipole. Melting eight pairs again in r²SCAN moved their mean barriers by up to 0.7 eV, and the standard errors leave that out.", "A stack has a gap if r²SCAN gives it over 0.3 eV at its one k-point. The others are averaged in, and the mean is unsound if they are the majority.", "By our own rule, a cell is partly crystallised if its cations' strongest Bragg peak is over half a perfect crystal's. Glassy ones have 0.15 to 0.4 of it, and some lie between.", "The hybrid's gaps of these glasses can miss those of real films by about 2 eV either way. Silica's is 9.9 eV against a measured 8.9 (Afanas'ev and Stesmans, 2000)."], "against_photoemission": "In this design's mean, the insulator's conduction edge over the channel's valence edge is 0.60 eV below one group's measured value, and the barrier for holes is 0.72 eV above what follows from that group's gap of the insulator.", "this_stack": {"electron_barrier_ev": 1.159, "hole_barrier_ev": 3.501, "r2scan_gap_at_one_k_point_ev": 0.989}, "mean_of_all_stacks": {"electron_barrier_ev": 1.386, "hole_barrier_ev": 3.274, "percent_with_a_gap": 100.0}, "partly_crystallised": false, "strongest_bragg_peak_of_the_cations": 0.374, "mean_atom_of_the_channel_faces": {"bonds_to_insulator_anions": 2.0, "bonds_to_insulator_cations": 0.0, "bonds_along_the_face": 0.0, "share_with_under_four_bonds": 0.0}, "largest_force_left_ev_angstrom": 0.042, "quench_ps": 13.8, "structure_from_learned_potential": {"lattice_angstrom": [[10.88, 0.0, 0.0], [0.0, 10.88, 0.0], [0.0, 0.0, 30.062]], "sites_fractional": [["Si", 0.9788, 0.9735, 0.4529], ["Si", 0.2697, 0.2658, 0.4578], ["Si", 0.0185, 0.5221, 0.4566], ["Si", 0.2324, 0.722, 0.4536], ["Si", 0.5238, 0.0212, 0.4532], ["Si", 0.7326, 0.2284, 0.4633], ["Si", 0.4723, 0.4841, 0.458], ["Si", 0.7746, 0.7676, 0.4509], ["Si", 0.1242, 0.3733, 0.4119], ["Si", 0.3784, 0.129, 0.4095], ["Si", 0.1267, 0.8707, 0.4092], ["Si", 0.3712, 0.6173, 0.4068], ["Si", 0.6271, 0.3767, 0.4155], ["Si", 0.8723, 0.125, 0.4113], ["Si", 0.6276, 0.876, 0.4078], ["Si", 0.8823, 0.6258, 0.4071], ["Si", 0.999, 0.2493, 0.365], ["Si", 0.2517, 0.0007, 0.3643], ["Si", 0.0033, 0.7509, 0.3614], ["Si", 0.2458, 0.4944, 0.3622], ["Si", 0.5039, 0.2548, 0.3644], ["Si", 0.7501, 0.0024, 0.3625], ["Si", 0.4993, 0.7486, 0.3635], ["Si", 0.7499, 0.4985, 0.3652], ["Si", 0.125, 0.125, 0.3167], ["Si", 0.375, 0.375, 0.3167], ["Si", 0.125, 0.625, 0.3167], ["Si", 0.375, 0.875, 0.3167], ["Si", 0.625, 0.125, 0.3167], ["Si", 0.875, 0.375, 0.3167], ["Si", 0.625, 0.625, 0.3167], ["Si", 0.875, 0.875, 0.3167], ["Si", 0.0, 0.0, 0.2714], ["Si", 0.25, 0.25, 0.2714], ["Si", 0.0, 0.5, 0.2714], ["Si", 0.25, 0.75, 0.2714], ["Si", 0.5, 0.0, 0.2714], ["Si", 0.75, 0.25, 0.2714], ["Si", 0.5, 0.5, 0.2714], ["Si", 0.75, 0.75, 0.2714], ["Si", 0.125, 0.375, 0.2262], ["Si", 0.375, 0.125, 0.2262], ["Si", 0.125, 0.875, 0.2262], ["Si", 0.375, 0.625, 0.2262], ["Si", 0.625, 0.375, 0.2262], ["Si", 0.875, 0.125, 0.2262], ["Si", 0.625, 0.875, 0.2262], ["Si", 0.875, 0.625, 0.2262], ["Si", 0.0, 0.25, 0.1809], ["Si", 0.25, 0.0, 0.1809], ["Si", 0.0, 0.75, 0.1809], ["Si", 0.25, 0.5, 0.1809], ["Si", 0.5, 0.25, 0.1809], ["Si", 0.75, 0.0, 0.1809], ["Si", 0.5, 0.75, 0.1809], ["Si", 0.75, 0.5, 0.1809], ["Si", 0.125, 0.125, 0.1357], ["Si", 0.375, 0.375, 0.1357], ["Si", 0.125, 0.625, 0.1357], ["Si", 0.375, 0.875, 0.1357], ["Si", 0.625, 0.125, 0.1357], ["Si", 0.875, 0.375, 0.1357], ["Si", 0.625, 0.625, 0.1357], ["Si", 0.875, 0.875, 0.1357], ["Si", 0.0063, 0.9997, 0.0889], ["Si", 0.2483, 0.2493, 0.0896], ["Si", 0.0016, 0.5017, 0.0881], ["Si", 0.2474, 0.7506, 0.0896], ["Si", 0.4996, 0.0033, 0.0918], ["Si", 0.7498, 0.2527, 0.0897], ["Si", 0.5042, 0.5021, 0.089], ["Si", 0.7535, 0.7451, 0.0889], ["Si", 0.1312, 0.3786, 0.0427], ["Si", 0.3808, 0.1289, 0.0453], ["Si", 0.1325, 0.8766, 0.0403], ["Si", 0.3759, 0.6298, 0.045], ["Si", 0.6348, 0.3821, 0.0419], ["Si", 0.8848, 0.1344, 0.0459], ["Si", 0.6245, 0.8782, 0.0484], ["Si", 0.8809, 0.6245, 0.0393], ["Si", 0.99, 0.2732, 0.9966], ["Si", 0.2849, 0.9854, 0.9978], ["Si", 0.9869, 0.7734, 0.9937], ["Si", 0.2799, 0.4831, 0.9985], ["Si", 0.4881, 0.2727, 0.0006], ["Si", 0.7712, 0.9878, 0.0081], ["Si", 0.4859, 0.7734, 0.0022], ["Si", 0.7782, 0.4818, 0.991], ["O", 0.0868, 0.9083, 0.8115], ["O", 0.9612, 0.8519, 0.7201], ["O", 0.0743, 0.6659, 0.8334], ["Sc", 0.1284, 0.2341, 0.6296], ["Sc", 0.6481, 0.4563, 0.637], ["Sc", 0.8447, 0.2119, 0.6796], ["Sc", 0.6438, 0.9176, 0.8461], ["O", 0.3056, 0.7548, 0.4981], ["O", 0.8797, 0.1103, 0.774], ["O", 0.1958, 0.7389, 0.5816], ["Sc", 0.9456, 0.2973, 0.8948], ["Sc", 0.8576, 0.9163, 0.9202], ["O", 0.2377, 0.6039, 0.6684], ["Sc", 0.0192, 0.7617, 0.7752], ["O", 0.4942, 0.5519, 0.5057], ["O", 0.2783, 0.8128, 0.874], ["O", 0.4679, 0.8174, 0.698], ["Sc", 0.3217, 0.6288, 0.5458], ["Sc", 0.462, 0.1583, 0.6344], ["O", 0.4639, 0.6692, 0.5813], ["O", 0.3359, 0.8722, 0.7715], ["O", 0.7348, 0.544, 0.6875], ["O", 0.0183, 0.9681, 0.8928], ["O", 0.7374, 0.0325, 0.9576], ["O", 0.6399, 0.0247, 0.7722], ["Sc", 0.7096, 0.2006, 0.7839], ["O", 0.8998, 0.6056, 0.7658], ["O", 0.0227, 0.1524, 0.6741], ["O", 0.8085, 0.5794, 0.8508], ["O", 0.3828, 0.3755, 0.9892], ["O", 0.8754, 0.8706, 0.4678], ["O", 0.7159, 0.2784, 0.7264], ["Sc", 0.0109, 0.966, 0.6672], ["O", 0.9474, 0.3541, 0.7161], ["Sc", 0.0998, 0.7039, 0.6358], ["Sc", 0.7623, 0.9209, 0.615], ["O", 0.0394, 0.22, 0.9479], ["O", 0.719, 0.6972, 0.4929], ["Sc", 0.2341, 0.0113, 0.7962], ["Sc", 0.3546, 0.4688, 0.6433], ["O", 0.2857, 0.2857, 0.8834], ["O", 0.0293, 0.1863, 0.8495], ["Sc", 0.5172, 0.7805, 0.6297], ["Sc", 0.7461, 0.6921, 0.7991], ["O", 0.3554, 0.3739, 0.7767], ["Sc", 0.9392, 0.0179, 0.8314], ["O", 0.8736, 0.8809, 0.9912], ["O", 0.4986, 0.3414, 0.6418], ["O", 0.3778, 0.3696, 0.4752], ["Sc", 0.1015, 0.8007, 0.8777], ["Sc", 0.7963, 0.4496, 0.7404], ["Sc", 0.2305, 0.4598, 0.8906], ["O", 0.2189, 0.3541, 0.6816], ["O", 0.1826, 0.8586, 0.6633], ["O", 0.1303, 0.6172, 0.4714], ["O", 0.2327, 0.5293, 0.9507], ["Sc", 0.4759, 0.9804, 0.7406], ["O", 0.2864, 0.0551, 0.859], ["O", 0.7467, 0.8058, 0.8898], ["O", 0.5813, 0.7826, 0.8039], ["Sc", 0.4172, 0.1972, 0.8424], ["Sc", 0.9946, 0.1124, 0.5524], ["O", 0.9842, 0.5865, 0.6662], ["O", 0.8455, 0.859, 0.8047], ["Sc", 0.385, 0.9395, 0.9032], ["O", 0.6335, 0.8404, 0.571], ["O", 0.8203, 0.0205, 0.6788], ["O", 0.4617, 0.9646, 0.497], ["Sc", 0.8712, 0.4039, 0.5521], ["O", 0.395, 0.1167, 0.7829], ["Sc", 0.4105, 0.7429, 0.8275], ["O", 0.5538, 0.7055, 0.9629], ["Sc", 0.6233, 0.6486, 0.5433], ["Sc", 0.5782, 0.6568, 0.7184], ["Sc", 0.3096, 0.236, 0.7345], ["O", 0.5652, 0.5441, 0.8618], ["O", 0.8861, 0.3752, 0.9801], ["O", 0.392, 0.8825, 0.9798], ["O", 0.5787, 0.304, 0.8246], ["O", 0.7315, 0.5339, 0.9442], ["O", 0.1535, 0.6567, 0.7455], ["Sc", 0.9674, 0.5189, 0.8249], ["Sc", 0.2435, 0.5327, 0.7851], ["O", 0.0046, 0.2873, 0.5807], ["Sc", 0.2993, 0.7421, 0.7137], ["O", 0.2524, 0.0378, 0.9482], ["O", 0.6222, 0.057, 0.618], ["O", 0.4061, 0.625, 0.7615], ["O", 0.3069, 0.4554, 0.5782], ["Sc", 0.0884, 0.4885, 0.7055], ["O", 0.7213, 0.512, 0.5765], ["O", 0.0949, 0.4263, 0.7799], ["O", 0.6312, 0.1183, 0.4735], ["O", 0.2973, 0.2012, 0.6063], ["O", 0.8313, 0.0582, 0.5731], ["O", 0.7644, 0.2955, 0.8981], ["O", 0.4078, 0.9362, 0.6054], ["O", 0.0976, 0.0418, 0.6016], ["O", 0.9553, 0.4747, 0.5024], ["Sc", 0.0092, 0.2576, 0.7748], ["O", 0.5085, 0.8204, 0.8808], ["O", 0.5422, 0.2127, 0.9562], ["O", 0.0114, 0.7611, 0.9406], ["O", 0.4132, 0.1108, 0.6973], ["O", 0.5026, 0.5826, 0.6626], ["O", 0.9349, 0.8221, 0.6315], ["O", 0.5122, 0.1859, 0.5609], ["Sc", 0.1655, 0.1382, 0.8988], ["O", 0.2319, 0.2197, 0.5075], ["Sc", 0.4934, 0.4772, 0.8033], ["Sc", 0.5231, 0.983, 0.5568], ["Sc", 0.6993, 0.187, 0.5772], ["Sc", 0.3546, 0.2895, 0.5502], ["O", 0.3268, 0.5592, 0.8426], ["Sc", 0.6616, 0.149, 0.9126], ["Sc", 0.8423, 0.7091, 0.6813], ["O", 0.0353, 0.0338, 0.4969], ["O", 0.0478, 0.4388, 0.8803], ["O", 0.1605, 0.1552, 0.7613], ["O", 0.7637, 0.2985, 0.6252], ["O", 0.8425, 0.3551, 0.8069], ["O", 0.6454, 0.5364, 0.7714], ["O", 0.7771, 0.2706, 0.5153], ["Sc", 0.2307, 0.9134, 0.5986], ["Sc", 0.6392, 0.6642, 0.9078], ["O", 0.691, 0.7736, 0.6498], ["Sc", 0.7093, 0.4258, 0.8563], ["Sc", 0.7986, 0.9404, 0.7422], ["O", 0.7819, 0.0416, 0.8698], ["O", 0.5265, 0.0666, 0.875], ["O", 0.7274, 0.7669, 0.7338]]}, "structure_after_r2scan": {"lattice_angstrom": [[10.88, 0.0, 0.0], [0.0, 10.88, 0.0], [0.0, 0.0, 30.062]], "sites_fractional": [["Si", 0.9739, 0.9745, 0.4517], ["Si", 0.2662, 0.2673, 0.4535], ["Si", 0.0142, 0.5224, 0.4551], ["Si", 0.228, 0.7228, 0.4517], ["Si", 0.5202, 0.0221, 0.45], ["Si", 0.7274, 0.2286, 0.4603], ["Si", 0.4668, 0.4853, 0.4554], ["Si", 0.7699, 0.7678, 0.4499], ["Si", 0.1197, 0.3746, 0.4105], ["Si", 0.3757, 0.1297, 0.4073], ["Si", 0.1238, 0.8731, 0.409], ["Si", 0.3682, 0.6202, 0.4055], ["Si", 0.6246, 0.3791, 0.4147], ["Si", 0.8701, 0.1265, 0.4105], ["Si", 0.6248, 0.8757, 0.4069], ["Si", 0.8788, 0.6268, 0.4067], ["Si", 0.9976, 0.2487, 0.3639], ["Si", 0.2501, 0.9997, 0.3633], ["Si", 0.0022, 0.7508, 0.3612], ["Si", 0.2445, 0.4947, 0.3614], ["Si", 0.5035, 0.255, 0.3633], ["Si", 0.7492, 0.0017, 0.362], ["Si", 0.4985, 0.7486, 0.3625], ["Si", 0.7493, 0.4985, 0.3643], ["Si", 0.125, 0.125, 0.3167], ["Si", 0.375, 0.375, 0.3167], ["Si", 0.125, 0.625, 0.3167], ["Si", 0.375, 0.875, 0.3167], ["Si", 0.625, 0.125, 0.3167], ["Si", 0.875, 0.375, 0.3167], ["Si", 0.625, 0.625, 0.3167], ["Si", 0.875, 0.875, 0.3167], ["Si", 0.0, 0.0, 0.2714], ["Si", 0.25, 0.25, 0.2714], ["Si", 0.0, 0.5, 0.2714], ["Si", 0.25, 0.75, 0.2714], ["Si", 0.5, 0.0, 0.2714], ["Si", 0.75, 0.25, 0.2714], ["Si", 0.5, 0.5, 0.2714], ["Si", 0.75, 0.75, 0.2714], ["Si", 0.125, 0.375, 0.2262], ["Si", 0.375, 0.125, 0.2262], ["Si", 0.125, 0.875, 0.2262], ["Si", 0.375, 0.625, 0.2262], ["Si", 0.625, 0.375, 0.2262], ["Si", 0.875, 0.125, 0.2262], ["Si", 0.625, 0.875, 0.2262], ["Si", 0.875, 0.625, 0.2262], ["Si", 0.0, 0.25, 0.1809], ["Si", 0.25, 0.0, 0.1809], ["Si", 0.0, 0.75, 0.1809], ["Si", 0.25, 0.5, 0.1809], ["Si", 0.5, 0.25, 0.1809], ["Si", 0.75, 0.0, 0.1809], ["Si", 0.5, 0.75, 0.1809], ["Si", 0.75, 0.5, 0.1809], ["Si", 0.125, 0.125, 0.1357], ["Si", 0.375, 0.375, 0.1357], ["Si", 0.125, 0.625, 0.1357], ["Si", 0.375, 0.875, 0.1357], ["Si", 0.625, 0.125, 0.1357], ["Si", 0.875, 0.375, 0.1357], ["Si", 0.625, 0.625, 0.1357], ["Si", 0.875, 0.875, 0.1357], ["Si", 0.0064, 0.998, 0.0895], ["Si", 0.2481, 0.2475, 0.0895], ["Si", 0.0007, 0.5005, 0.0881], ["Si", 0.2475, 0.7488, 0.0899], ["Si", 0.4983, 0.0035, 0.0918], ["Si", 0.7486, 0.2527, 0.0901], ["Si", 0.5031, 0.5012, 0.0888], ["Si", 0.7533, 0.7438, 0.0887], ["Si", 0.1273, 0.3744, 0.0427], ["Si", 0.3765, 0.1246, 0.044], ["Si", 0.1293, 0.872, 0.0406], ["Si", 0.3708, 0.6251, 0.0447], ["Si", 0.6301, 0.377, 0.0414], ["Si", 0.8819, 0.1306, 0.0471], ["Si", 0.6207, 0.8755, 0.0488], ["Si", 0.8775, 0.6192, 0.0381], ["Si", 0.9858, 0.2656, 0.9977], ["Si", 0.2804, 0.9768, 0.9979], ["Si", 0.9823, 0.7706, 0.994], ["Si", 0.273, 0.4785, 0.9979], ["Si", 0.4808, 0.2703, 0.9999], ["Si", 0.7669, 0.9862, 0.0095], ["Si", 0.4842, 0.7673, 0.0033], ["Si", 0.7743, 0.4721, 0.9912], ["O", 0.0612, 0.9054, 0.8113], ["O", 0.9304, 0.8521, 0.7185], ["O", 0.061, 0.6608, 0.8299], ["Sc", 0.1052, 0.2331, 0.6264], ["Sc", 0.6251, 0.4595, 0.634], ["Sc", 0.8194, 0.2139, 0.6774], ["Sc", 0.6301, 0.9042, 0.8534], ["O", 0.2971, 0.7584, 0.497], ["O", 0.8479, 0.111, 0.7744], ["O", 0.1706, 0.7375, 0.5784], ["Sc", 0.9251, 0.298, 0.9], ["Sc", 0.8529, 0.9121, 0.9227], ["O", 0.2068, 0.6054, 0.6644], ["Sc", 0.9911, 0.7639, 0.7733], ["O", 0.4855, 0.553, 0.5032], ["O", 0.2699, 0.7917, 0.8745], ["O", 0.4392, 0.8175, 0.6953], ["Sc", 0.3012, 0.6306, 0.544], ["Sc", 0.4372, 0.1646, 0.6307], ["O", 0.4459, 0.6624, 0.5801], ["O", 0.2763, 0.9027, 0.7515], ["O", 0.7076, 0.5446, 0.6859], ["O", 0.0083, 0.966, 0.8916], ["O", 0.7344, 0.0332, 0.9587], ["O", 0.6071, 0.0313, 0.7625], ["Sc", 0.6765, 0.1981, 0.7795], ["O", 0.8727, 0.6079, 0.765], ["O", 0.9955, 0.1526, 0.6707], ["O", 0.7817, 0.5759, 0.8501], ["O", 0.3783, 0.3746, 0.9867], ["O", 0.8708, 0.8713, 0.466], ["O", 0.6883, 0.2808, 0.7231], ["Sc", 0.9824, 0.9664, 0.6653], ["O", 0.9215, 0.3538, 0.7152], ["Sc", 0.0686, 0.7018, 0.6317], ["Sc", 0.7355, 0.9227, 0.6138], ["O", 0.0325, 0.2115, 0.9483], ["O", 0.7138, 0.6991, 0.4924], ["Sc", 0.2016, 0.0185, 0.7928], ["Sc", 0.3275, 0.4733, 0.6403], ["O", 0.2622, 0.2669, 0.8819], ["O", 0.0008, 0.1848, 0.8512], ["Sc", 0.4912, 0.7782, 0.6279], ["Sc", 0.7186, 0.6903, 0.7975], ["O", 0.3219, 0.3943, 0.7638], ["Sc", 0.9139, 0.0185, 0.8314], ["O", 0.8692, 0.8789, 0.9922], ["O", 0.4733, 0.3468, 0.6349], ["O", 0.372, 0.3711, 0.4714], ["Sc", 0.0913, 0.7965, 0.8753], ["Sc", 0.7689, 0.4502, 0.7386], ["Sc", 0.2086, 0.4403, 0.8915], ["O", 0.1889, 0.3543, 0.6763], ["O", 0.1517, 0.8569, 0.6591], ["O", 0.1279, 0.6158, 0.4697], ["O", 0.2202, 0.5199, 0.9499], ["Sc", 0.4366, 0.9909, 0.7343], ["O", 0.2658, 0.0358, 0.8579], ["O", 0.7431, 0.798, 0.8935], ["O", 0.5601, 0.7835, 0.8096], ["Sc", 0.3941, 0.1772, 0.8449], ["Sc", 0.9668, 0.113, 0.5502], ["O", 0.9559, 0.5861, 0.6647], ["O", 0.8165, 0.8583, 0.8036], ["Sc", 0.3688, 0.9263, 0.9045], ["O", 0.6092, 0.8414, 0.5696], ["O", 0.7926, 0.0217, 0.6769], ["O", 0.456, 0.9634, 0.4931], ["Sc", 0.8554, 0.4079, 0.5495], ["O", 0.3625, 0.1243, 0.7817], ["Sc", 0.419, 0.6995, 0.8436], ["O", 0.5585, 0.6926, 0.9669], ["Sc", 0.6075, 0.6526, 0.541], ["Sc", 0.5411, 0.6585, 0.7193], ["Sc", 0.2737, 0.2436, 0.7312], ["O", 0.5399, 0.5541, 0.8605], ["O", 0.8802, 0.3631, 0.977], ["O", 0.3887, 0.8743, 0.9791], ["O", 0.5464, 0.3008, 0.8219], ["O", 0.7286, 0.5179, 0.943], ["O", 0.1255, 0.6623, 0.7417], ["Sc", 0.943, 0.5183, 0.8245], ["Sc", 0.2118, 0.5514, 0.7866], ["O", 0.9831, 0.2883, 0.578], ["Sc", 0.2605, 0.7596, 0.7082], ["O", 0.2413, 0.0231, 0.9475], ["O", 0.5956, 0.0591, 0.6154], ["O", 0.3819, 0.6356, 0.7679], ["O", 0.2823, 0.4582, 0.5749], ["Sc", 0.0648, 0.4906, 0.7038], ["O", 0.7045, 0.5152, 0.5745], ["O", 0.0683, 0.4322, 0.7785], ["O", 0.6258, 0.1195, 0.4704], ["O", 0.2736, 0.1999, 0.6015], ["O", 0.8046, 0.0566, 0.571], ["O", 0.744, 0.2893, 0.8924], ["O", 0.3794, 0.9316, 0.6018], ["O", 0.0704, 0.0416, 0.5992], ["O", 0.9472, 0.4773, 0.5009], ["Sc", 0.9777, 0.2636, 0.7751], ["O", 0.5028, 0.8065, 0.8903], ["O", 0.5301, 0.2121, 0.954], ["O", 0.0037, 0.7626, 0.9399], ["O", 0.3806, 0.1241, 0.6932], ["O", 0.4742, 0.5832, 0.6628], ["O", 0.9063, 0.8224, 0.6296], ["O", 0.4915, 0.1865, 0.557], ["Sc", 0.1405, 0.1189, 0.8988], ["O", 0.2243, 0.2202, 0.5024], ["Sc", 0.4585, 0.4651, 0.7988], ["Sc", 0.4984, 0.9827, 0.5546], ["Sc", 0.6766, 0.1888, 0.5744], ["Sc", 0.3357, 0.2931, 0.5472], ["O", 0.3049, 0.5298, 0.8439], ["Sc", 0.6491, 0.1421, 0.9133], ["Sc", 0.8124, 0.7084, 0.6806], ["O", 0.0257, 0.033, 0.4972], ["O", 0.0247, 0.4345, 0.8788], ["O", 0.1261, 0.1628, 0.7598], ["O", 0.739, 0.2998, 0.6229], ["O", 0.8129, 0.3605, 0.8032], ["O", 0.6158, 0.5331, 0.7707], ["O", 0.7691, 0.2698, 0.513], ["Sc", 0.2023, 0.9129, 0.5947], ["Sc", 0.6397, 0.6535, 0.911], ["O", 0.6646, 0.7743, 0.6484], ["Sc", 0.682, 0.4211, 0.8521], ["Sc", 0.7658, 0.9412, 0.741], ["O", 0.7658, 0.032, 0.8718], ["O", 0.5105, 0.0528, 0.8762], ["O", 0.6936, 0.7659, 0.7334]]}, "definitions": "The barrier for holes is the channel's valence edge less the insulator's, and that for electrons is the insulator's conduction edge less the channel's. By our own rule, the glass's valence edge passes over one filled level for every 20 anions, which in oxides usually puts it 0.2 to 0.7 eV under the highest, and with nitrogen can put it further. Its conduction edge passes over up to as many empty levels that are spread over fewer than ten atoms.", "run_times": ["r²SCAN and HSE06 on the channel's crystal in our DFT code (8 atoms): 26 s on 16 vCPUs (Intel Xeon).", "melt, quench and vibrations of the glass with PET-MAD, 6 runs (105 atoms): 959 to 2,937 s each on 4 vCPUs (AMD EPYC, Intel Xeon).", "r²SCAN relaxation of the glass in our DFT code, 6 runs (105 atoms): 75 to 466 s each on 16 vCPUs (AMD EPYC, Intel Xeon).", "levels of the glass in our DFT code, once with HSE06 and twice with dielectric-dependent PBE0, 6 runs (105 atoms): 253 to 497 s each on 16 vCPUs (AMD EPYC).", "melt and quench of the insulator on the channel with PET-MAD, 10 runs (219 atoms): 608 to 1,279 s each on 16 vCPUs (AMD EPYC, Intel Xeon).", "r²SCAN relaxation of the stack in our DFT code, 10 runs (219 atoms): 92 to 233 s each on 16 vCPUs (AMD EPYC, Intel Xeon)."]}